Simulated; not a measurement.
{"formula": "Nb3Zn3N", "space_group": "Fd-3m", "property": "vacancy", "of": {"defect": "Zn vacancy", "site": ["Zn", "16c", 0, 0, 0], "charge": 0}, "method": {"name": "r²SCAN supercell, relaxed in a fixed cell", "program": "dft", "known_error": "In 25 pure metals the vacancy's energy was 0.3 eV from the measured one on average and up to 1.1 eV off; no alloy or metallic compound was checked, and of magnetic compounds only two oxides, whose O vacancies were 0.3 and 0.9 eV too high."}, "notes": ["It is in a supercell of 56 atoms that repeats every 8.2 Å.", "In the compound the chemical potential of Zn is at most its element's, and wherever it is lower, the vacancy costs less by as much.", "An element's sites are numbered in the order in which the structure lists them."], "structure": {"origin_choice": 2, "cell": {"a": 11.621}, "sites": [["Nb", "48f", 0.4431, 0.125, 0.125], ["Zn", "16c", 0, 0, 0], ["Zn", "32e", 0.2067, 0.2067, 0.2067], ["N", "16d", 0.5, 0.5, 0.5]], "relaxed_in": "r²SCAN", "starting_structure": "a calculated one from the Materials Project"}, "values": {"formation_energy_with_its_atom_put_in_its_element_eV": 1.93, "the_same_with_no_atom_moved_eV": 2.37, "element_as": "hcp Zn (space group P6_3/mmc)", "change_of_net_moment_muB": 0.0}, "ground_state": {"method": "r²SCAN", "program": "dft", "energy_above_hull_meV_per_atom": 0, "magnetic_order": "none"}, "notes_on_the_results": {"notes": ["Of the sites that DFT relaxed, the cheapest is Zn1.", "Relaxing moves the nearest atoms: 6 Zn by 0.16 Å inwards.", "A learned potential (PET-OMat) gave DFT its first guesses, and found no other low minimum by pushing the atoms around this vacancy. Also relaxed: Zn2, 0.01 eV higher (its largest move is Zn's 0.13 Å)."]}, "run_times": {"this_property": ["The learned potential PET-OMat, relaxations of a supercell with a vacancy (55 atoms, 2 defect positions): 27 s on 16 vCPUs (Intel Xeon).", "r²SCAN relaxation in a fixed cell, 3 runs (25 k-points): from 21 s (56 atoms, 5 steps) to 39 s (55 atoms, 4 steps) on 16 vCPUs (AMD EPYC), summing to 83 s.", "r²SCAN single point, 9 runs: from 15 s (55 atoms, 25 k-points) to 2.3 min (28 atoms, 392 k-points) on 16 vCPUs (AMD EPYC), summing to 9.7 min.", "r²SCAN single point (28 atoms, 50 k-points): 18 s on 4 vCPUs (AMD EPYC).", "Together these used 3.1 vCPU-hours.", "Its runs, timed or not, include those on the perfect crystal, but not any shared ones behind its element's energy."]}}